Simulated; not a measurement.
{"material": "amorphous InTaO₄ on Si", "family": "amorphous insulators on silicon, germanium and other cubic channels", "design": {"channel": "Si", "host": "In", "guest": "Ta", "share": 0.5, "nitrogen": 0}, "what": "one periodic stack of amorphous InTaO₄ and Si(001), with two interfaces", "formula": "In19Ta19O92Si88", "method": "A stack is periodic, with two abrupt interfaces on Si(001), and has no native oxide, interlayer, hydrogen or fixed charge. The insulator has just enough extra anions to take the electrons of the faces' cut bonds. The insulator was melted and quenched between the faces by the learned potential PET-MAD, with every mass set to 25 u, under restraints that keep the channel whole, its back bonds free of anions, the anions apart and the film unpolarised. Then r²SCAN relaxed it for up to about eight steps at one k-point, with the channel's inner planes held, and lined up the two sides by the potentials at their atoms. The insulator's edges are medians over 6 cells of the glass alone, which PET-MAD quenched and r²SCAN relaxed. They are from PBE0 with 1/ε∞ of exact exchange, in one snapshot of PET-MAD's zero-point and 300 K vibrations. The channel's edges are HSE06's at r²SCAN's lattice, with the valence edge raised as spin–orbit coupling raises r²SCAN's. The code is our DFT code, but for the channel's lattice and spin–orbit shift and the glass's ε∞, which are VASP's.", "check_against_measurements": {"summary": "This method failed its check, against internal photoemission from one group on 12 channels and photoemission from seven groups on silicon. Between channels, a change in the insulator's conduction edge over the channel's valence edge was 0.68 eV off (root mean square), where 0.5 was allowed and predicting no change gives 0.70. A change of insulator was 0.69 eV off for electrons, against 0.64, and 0.87 for holes, against 0.92. Without silica, both were about twice as far off as predicting no change. Against internal photoemission, the conduction edges of insulators other than silica lay 0.5 eV too low on silicon, on average, and 0.5 eV too high on germanium. Barriers for holes were 0.7 eV too high on average, and Al₂O₃'s and HfO₂'s on silicon 0.9 to 2.3 eV too high. Nine of the alloy channels weren't compared, SiGe among them. The channel's gap, which the barrier for electrons subtracts, is unchecked, as are the density, the permittivity and the bonds.", "properties": {}}, "caveats": ["The potential feels no long-range field, and it sets where the ions near the interface end up, and so the interface's dipole. Melting eight pairs again in r²SCAN moved their mean barriers by up to 0.7 eV, and the standard errors leave that out.", "A stack has a gap if r²SCAN gives it over 0.3 eV at its one k-point. The others are averaged in, and the mean is unsound if they are the majority.", "By our own rule, a cell is partly crystallised if its cations' strongest Bragg peak is over half a perfect crystal's. Glassy ones have 0.15 to 0.4 of it, and some lie between.", "The hybrid's gaps of these glasses can miss those of real films by about 2 eV either way. Silica's is 9.9 eV against a measured 8.9 (Afanas'ev and Stesmans, 2000)."], "against_photoemission": "This very pair wasn't compared. In the check's Ta₂O₅ on Si, the barrier for holes is 0.53 eV above one group's measured value. This design may miss by another amount.", "this_stack": {"electron_barrier_ev": 0.306, "hole_barrier_ev": 3.299, "r2scan_gap_at_one_k_point_ev": 0.688}, "mean_of_all_stacks": {"electron_barrier_ev": 0.303, "hole_barrier_ev": 3.295, "percent_with_a_gap": 60.0}, "partly_crystallised": false, "strongest_bragg_peak_of_the_cations": 0.18, "mean_atom_of_the_channel_faces": {"bonds_to_insulator_anions": 2.25, "bonds_to_insulator_cations": 0.0, "bonds_along_the_face": 0.0, "share_with_under_four_bonds": 0.0}, "largest_force_left_ev_angstrom": 0.106, "quench_ps": 14.4, "structure_from_learned_potential": {"lattice_angstrom": [[10.88, 0.0, 0.0], [0.0, 10.88, 0.0], [0.0, 0.0, 31.001]], "sites_fractional": [["Si", 0.9333, 0.9823, 0.4491], ["Si", 0.2593, 0.2658, 0.4429], ["Si", 0.9617, 0.472, 0.4409], ["Si", 0.2905, 0.747, 0.4454], ["Si", 0.5159, 0.9348, 0.4489], ["Si", 0.7604, 0.2571, 0.439], ["Si", 0.4724, 0.4698, 0.4465], ["Si", 0.7626, 0.7594, 0.4249], ["Si", 0.1176, 0.3728, 0.3998], ["Si", 0.3744, 0.1301, 0.4007], ["Si", 0.1463, 0.8628, 0.403], ["Si", 0.3784, 0.6103, 0.3972], ["Si", 0.6201, 0.3738, 0.3996], ["Si", 0.8676, 0.1188, 0.3953], ["Si", 0.6208, 0.8736, 0.3876], ["Si", 0.8795, 0.6139, 0.3914], ["Si", 0.0001, 0.2457, 0.353], ["Si", 0.254, 0.9979, 0.3547], ["Si", 0.0072, 0.7511, 0.3535], ["Si", 0.2442, 0.4958, 0.3531], ["Si", 0.5004, 0.2491, 0.3533], ["Si", 0.7478, 0.0021, 0.3486], ["Si", 0.4934, 0.7403, 0.3501], ["Si", 0.7428, 0.4952, 0.3512], ["Si", 0.125, 0.125, 0.3071], ["Si", 0.375, 0.375, 0.3071], ["Si", 0.125, 0.625, 0.3071], ["Si", 0.375, 0.875, 0.3071], ["Si", 0.625, 0.125, 0.3071], ["Si", 0.875, 0.375, 0.3071], ["Si", 0.625, 0.625, 0.3071], ["Si", 0.875, 0.875, 0.3071], ["Si", 0.0, 0.0, 0.2632], ["Si", 0.25, 0.25, 0.2632], ["Si", 0.0, 0.5, 0.2632], ["Si", 0.25, 0.75, 0.2632], ["Si", 0.5, 0.0, 0.2632], ["Si", 0.75, 0.25, 0.2632], ["Si", 0.5, 0.5, 0.2632], ["Si", 0.75, 0.75, 0.2632], ["Si", 0.125, 0.375, 0.2193], ["Si", 0.375, 0.125, 0.2193], ["Si", 0.125, 0.875, 0.2193], ["Si", 0.375, 0.625, 0.2193], ["Si", 0.625, 0.375, 0.2193], ["Si", 0.875, 0.125, 0.2193], ["Si", 0.625, 0.875, 0.2193], ["Si", 0.875, 0.625, 0.2193], ["Si", 0.0, 0.25, 0.1755], ["Si", 0.25, 0.0, 0.1755], ["Si", 0.0, 0.75, 0.1755], ["Si", 0.25, 0.5, 0.1755], ["Si", 0.5, 0.25, 0.1755], ["Si", 0.75, 0.0, 0.1755], ["Si", 0.5, 0.75, 0.1755], ["Si", 0.75, 0.5, 0.1755], ["Si", 0.125, 0.125, 0.1316], ["Si", 0.375, 0.375, 0.1316], ["Si", 0.125, 0.625, 0.1316], ["Si", 0.375, 0.875, 0.1316], ["Si", 0.625, 0.125, 0.1316], ["Si", 0.875, 0.375, 0.1316], ["Si", 0.625, 0.625, 0.1316], ["Si", 0.875, 0.875, 0.1316], ["Si", 0.9984, 0.001, 0.0863], ["Si", 0.2454, 0.2524, 0.0873], ["Si", 0.0001, 0.5061, 0.0865], ["Si", 0.2484, 0.7474, 0.0888], ["Si", 0.5017, 0.9974, 0.087], ["Si", 0.7509, 0.2523, 0.0872], ["Si", 0.5036, 0.5019, 0.0882], ["Si", 0.7536, 0.7496, 0.0851], ["Si", 0.1291, 0.3848, 0.0424], ["Si", 0.3911, 0.144, 0.0484], ["Si", 0.1155, 0.8618, 0.0455], ["Si", 0.3815, 0.6317, 0.0461], ["Si", 0.6336, 0.3867, 0.0433], ["Si", 0.877, 0.1293, 0.042], ["Si", 0.6298, 0.8771, 0.0408], ["Si", 0.8896, 0.6376, 0.0399], ["Si", 0.9817, 0.2796, 0.0011], ["Si", 0.2353, 0.9211, 0.9877], ["Si", 0.021, 0.7649, 0.9773], ["Si", 0.2914, 0.4817, 0.0029], ["Si", 0.5126, 0.2568, 0.9994], ["Si", 0.7214, 0.0372, 0.9992], ["Si", 0.4801, 0.7736, 0.9997], ["Si", 0.7785, 0.4944, 0.9972], ["O", 0.1018, 0.5735, 0.6731], ["O", 0.9539, 0.3032, 0.8312], ["O", 0.2274, 0.1996, 0.4902], ["O", 0.3919, 0.3712, 0.9926], ["In", 0.4024, 0.3976, 0.9206], ["O", 0.5096, 0.7274, 0.5464], ["O", 0.272, 0.4269, 0.6336], ["O", 0.333, 0.7167, 0.8708], ["O", 0.0924, 0.1317, 0.5806], ["O", 0.0106, 0.0219, 0.7962], ["O", 0.4993, 0.1237, 0.8654], ["O", 0.5251, 0.6789, 0.7944], ["Ta", 0.2386, 0.9026, 0.7066], ["O", 0.1608, 0.8249, 0.9546], ["In", 0.2846, 0.0311, 0.6078], ["O", 0.7711, 0.6461, 0.5406], ["In", 0.3688, 0.5854, 0.5378], ["Ta", 0.6572, 0.7583, 0.5183], ["O", 0.6869, 0.7064, 0.6188], ["In", 0.7, 0.7697, 0.8108], ["O", 0.8887, 0.7778, 0.7841], ["In", 0.8371, 0.9073, 0.9046], ["O", 0.3182, 0.5977, 0.7868], ["O", 0.1683, 0.0673, 0.7315], ["In", 0.9207, 0.7833, 0.7126], ["O", 0.8945, 0.9655, 0.7159], ["O", 0.3432, 0.1334, 0.7917], ["O", 0.8412, 0.636, 0.6865], ["O", 0.3687, 0.8288, 0.7479], ["O", 0.2207, 0.062, 0.9717], ["O", 0.3646, 0.5394, 0.7079], ["O", 0.1419, 0.6976, 0.8165], ["O", 0.9325, 0.0421, 0.4985], ["O", 0.3416, 0.2158, 0.5923], ["O", 0.8647, 0.3607, 0.4523], ["O", 0.5325, 0.7385, 0.682], ["O", 0.7591, 0.4143, 0.7884], ["In", 0.9255, 0.4717, 0.9034], ["Ta", 0.1754, 0.5127, 0.8112], ["O", 0.036, 0.6393, 0.9484], ["O", 0.2665, 0.0319, 0.8885], ["Ta", 0.4797, 0.5495, 0.7565], ["O", 0.1775, 0.5014, 0.8697], ["O", 0.636, 0.9687, 0.672], ["In", 0.1186, 0.0552, 0.518], ["O", 0.6173, 0.1416, 0.0028], ["O", 0.2844, 0.5296, 0.9522], ["O", 0.5203, 0.4949, 0.8817], ["O", 0.5314, 0.4924, 0.641], ["Ta", 0.9274, 0.1363, 0.8338], ["Ta", 0.8696, 0.7533, 0.5872], ["O", 0.2676, 0.7627, 0.6721], ["O", 0.7206, 0.5867, 0.8476], ["O", 0.5111, 0.4161, 0.7926], ["O", 0.2609, 0.2788, 0.9075], ["O", 0.5806, 0.1161, 0.5588], ["Ta", 0.3381, 0.767, 0.8135], ["Ta", 0.6433, 0.4356, 0.836], ["In", 0.4958, 0.7692, 0.6139], ["In", 0.971, 0.0451, 0.6259], ["In", 0.1984, 0.6587, 0.9123], ["Ta", 0.9844, 0.1025, 0.7298], ["O", 0.9127, 0.8557, 0.9625], ["O", 0.3788, 0.8827, 0.9886], ["O", 0.9809, 0.8549, 0.8629], ["In", 0.7451, 0.0623, 0.5277], ["O", 0.8626, 0.1837, 0.7686], ["O", 0.7029, 0.3131, 0.8701], ["O", 0.7905, 0.0697, 0.8622], ["In", 0.4296, 0.3259, 0.647], ["O", 0.3665, 0.3648, 0.4569], ["O", 0.7877, 0.0825, 0.5999], ["O", 0.6212, 0.5445, 0.7224], ["O", 0.6066, 0.9283, 0.4912], ["O", 0.7521, 0.8746, 0.5526], ["In", 0.6278, 0.6483, 0.9082], ["Ta", 0.6197, 0.0681, 0.6209], ["Ta", 0.2697, 0.5876, 0.6599], ["O", 0.3445, 0.6508, 0.6041], ["O", 0.6355, 0.8788, 0.7592], ["Ta", 0.668, 0.5772, 0.662], ["O", 0.2036, 0.4849, 0.5477], ["O", 0.7345, 0.0303, 0.9453], ["O", 0.8526, 0.8562, 0.4527], ["O", 0.6709, 0.6975, 0.4615], ["O", 0.0029, 0.7834, 0.5491], ["O", 0.8762, 0.3805, 0.9858], ["Ta", 0.0428, 0.8422, 0.8083], ["O", 0.2276, 0.9075, 0.8156], ["O", 0.0802, 0.9487, 0.4437], ["O", 0.1613, 0.9726, 0.6529], ["O", 0.7081, 0.1941, 0.4822], ["O", 0.9403, 0.6049, 0.6047], ["O", 0.5763, 0.2096, 0.647], ["O", 0.4708, 0.9577, 0.6095], ["O", 0.7735, 0.4554, 0.6404], ["Ta", 0.9466, 0.4868, 0.6554], ["O", 0.4027, 0.8412, 0.459], ["Ta", 0.9144, 0.3661, 0.7691], ["O", 0.9159, 0.8596, 0.6322], ["In", 0.7952, 0.4295, 0.5432], ["O", 0.2462, 0.6867, 0.4923], ["O", 0.3921, 0.9941, 0.695], ["Ta", 0.5284, 0.8862, 0.7133], ["O", 0.693, 0.81, 0.8773], ["O", 0.3415, 0.2711, 0.7057], ["O", 0.4605, 0.8914, 0.8299], ["O", 0.9154, 0.4071, 0.7105], ["O", 0.7376, 0.545, 0.9503], ["In", 0.1726, 0.3231, 0.5862], ["In", 0.6464, 0.1581, 0.9044], ["O", 0.5176, 0.7079, 0.9558], ["Ta", 0.2497, 0.2266, 0.7519], ["O", 0.9794, 0.5298, 0.4883], ["In", 0.4127, 0.1344, 0.5257], ["O", 0.0364, 0.113, 0.8803], ["O", 0.5005, 0.5237, 0.4945], ["O", 0.2515, 0.3676, 0.7901], ["O", 0.4534, 0.0729, 0.4456], ["O", 0.0178, 0.5001, 0.787], ["O", 0.0161, 0.372, 0.6201], ["O", 0.2862, 0.9898, 0.541], ["O", 0.5297, 0.2652, 0.9448], ["O", 0.0996, 0.8294, 0.7388], ["In", 0.0875, 0.627, 0.5276], ["O", 0.975, 0.168, 0.6757], ["Ta", 0.1657, 0.1485, 0.921], ["Ta", 0.3737, 0.0365, 0.8415], ["O", 0.0416, 0.2285, 0.9565], ["O", 0.074, 0.2643, 0.7519]]}, "structure_after_r2scan": {"lattice_angstrom": [[10.88, 0.0, 0.0], [0.0, 10.88, 0.0], [0.0, 0.0, 31.001]], "sites_fractional": [["Si", 0.932, 0.9845, 0.4497], ["Si", 0.2455, 0.2711, 0.4387], ["Si", 0.9608, 0.4725, 0.4391], ["Si", 0.2899, 0.7496, 0.4443], ["Si", 0.5143, 0.9384, 0.4473], ["Si", 0.7583, 0.2579, 0.439], ["Si", 0.4638, 0.4697, 0.4445], ["Si", 0.7604, 0.7616, 0.4244], ["Si", 0.1129, 0.3786, 0.395], ["Si", 0.3682, 0.1336, 0.3989], ["Si", 0.1441, 0.8639, 0.4026], ["Si", 0.3773, 0.6131, 0.3957], ["Si", 0.6153, 0.3723, 0.3997], ["Si", 0.8661, 0.1201, 0.3953], ["Si", 0.6202, 0.8738, 0.3867], ["Si", 0.8768, 0.616, 0.3912], ["Si", 0.997, 0.2451, 0.3516], ["Si", 0.2524, 0.998, 0.3541], ["Si", 0.007, 0.7517, 0.3534], ["Si", 0.2447, 0.4985, 0.3511], ["Si", 0.4976, 0.2485, 0.3523], ["Si", 0.7484, 0.0022, 0.3485], ["Si", 0.4935, 0.7411, 0.3493], ["Si", 0.7411, 0.494, 0.3514], ["Si", 0.125, 0.125, 0.3071], ["Si", 0.375, 0.375, 0.3071], ["Si", 0.125, 0.625, 0.3071], ["Si", 0.375, 0.875, 0.3071], ["Si", 0.625, 0.125, 0.3071], ["Si", 0.875, 0.375, 0.3071], ["Si", 0.625, 0.625, 0.3071], ["Si", 0.875, 0.875, 0.3071], ["Si", 0.0, 0.0, 0.2632], ["Si", 0.25, 0.25, 0.2632], ["Si", 0.0, 0.5, 0.2632], ["Si", 0.25, 0.75, 0.2632], ["Si", 0.5, 0.0, 0.2632], ["Si", 0.75, 0.25, 0.2632], ["Si", 0.5, 0.5, 0.2632], ["Si", 0.75, 0.75, 0.2632], ["Si", 0.125, 0.375, 0.2193], ["Si", 0.375, 0.125, 0.2193], ["Si", 0.125, 0.875, 0.2193], ["Si", 0.375, 0.625, 0.2193], ["Si", 0.625, 0.375, 0.2193], ["Si", 0.875, 0.125, 0.2193], ["Si", 0.625, 0.875, 0.2193], ["Si", 0.875, 0.625, 0.2193], ["Si", 0.0, 0.25, 0.1755], ["Si", 0.25, 0.0, 0.1755], ["Si", 0.0, 0.75, 0.1755], ["Si", 0.25, 0.5, 0.1755], ["Si", 0.5, 0.25, 0.1755], ["Si", 0.75, 0.0, 0.1755], ["Si", 0.5, 0.75, 0.1755], ["Si", 0.75, 0.5, 0.1755], ["Si", 0.125, 0.125, 0.1316], ["Si", 0.375, 0.375, 0.1316], ["Si", 0.125, 0.625, 0.1316], ["Si", 0.375, 0.875, 0.1316], ["Si", 0.625, 0.125, 0.1316], ["Si", 0.875, 0.375, 0.1316], ["Si", 0.625, 0.625, 0.1316], ["Si", 0.875, 0.875, 0.1316], ["Si", 0.0035, 0.9968, 0.0854], ["Si", 0.2442, 0.2527, 0.0869], ["Si", 0.0013, 0.5035, 0.087], ["Si", 0.2458, 0.7507, 0.0875], ["Si", 0.5035, 0.9956, 0.0868], ["Si", 0.7523, 0.2495, 0.0878], ["Si", 0.5023, 0.5029, 0.0883], ["Si", 0.7512, 0.7494, 0.0867], ["Si", 0.1295, 0.3855, 0.0414], ["Si", 0.393, 0.1448, 0.0488], ["Si", 0.1185, 0.8628, 0.04], ["Si", 0.3827, 0.6352, 0.0459], ["Si", 0.6277, 0.3785, 0.0454], ["Si", 0.881, 0.1281, 0.0429], ["Si", 0.6347, 0.8773, 0.0411], ["Si", 0.8745, 0.6251, 0.0426], ["Si", 0.9816, 0.278, 0.0013], ["Si", 0.2448, 0.9275, 0.9832], ["Si", 0.9858, 0.7434, 0.9921], ["Si", 0.2937, 0.4841, 0.0034], ["Si", 0.5126, 0.2539, 0.9989], ["Si", 0.7264, 0.0381, 0.0002], ["Si", 0.4827, 0.7796, 0.0002], ["Si", 0.7691, 0.4833, 0.9996], ["O", 0.0998, 0.594, 0.6724], ["O", 0.9573, 0.3138, 0.8323], ["O", 0.172, 0.2183, 0.4799], ["O", 0.3931, 0.3717, 0.9927], ["In", 0.4098, 0.406, 0.9221], ["O", 0.5081, 0.728, 0.5458], ["O", 0.2712, 0.438, 0.6374], ["O", 0.336, 0.7118, 0.8704], ["O", 0.0888, 0.1436, 0.5802], ["O", 0.0167, 0.0295, 0.7965], ["O", 0.518, 0.1194, 0.8644], ["O", 0.5288, 0.6779, 0.7963], ["Ta", 0.2466, 0.912, 0.7074], ["O", 0.1964, 0.8524, 0.9424], ["In", 0.29, 0.0332, 0.6054], ["O", 0.77, 0.6516, 0.5389], ["In", 0.37, 0.5822, 0.5376], ["Ta", 0.6534, 0.763, 0.5167], ["O", 0.6873, 0.71, 0.6179], ["In", 0.705, 0.773, 0.8137], ["O", 0.8972, 0.7865, 0.7863], ["In", 0.8504, 0.9093, 0.9081], ["O", 0.3227, 0.5906, 0.7908], ["O", 0.1764, 0.0792, 0.7328], ["In", 0.9258, 0.7888, 0.7164], ["O", 0.9086, 0.9728, 0.714], ["O", 0.352, 0.1374, 0.7939], ["O", 0.8415, 0.6493, 0.6869], ["O", 0.3733, 0.8223, 0.7487], ["O", 0.2371, 0.0766, 0.9735], ["O", 0.3627, 0.5551, 0.7092], ["O", 0.1502, 0.7053, 0.8134], ["O", 0.9324, 0.0438, 0.4989], ["O", 0.335, 0.2214, 0.6054], ["O", 0.8628, 0.3626, 0.4505], ["O", 0.5404, 0.7441, 0.682], ["O", 0.7649, 0.4274, 0.7891], ["In", 0.9362, 0.4862, 0.9092], ["Ta", 0.1745, 0.5191, 0.8162], ["O", 0.0459, 0.6451, 0.9579], ["O", 0.2825, 0.0479, 0.8895], ["Ta", 0.4803, 0.5534, 0.7573], ["O", 0.1551, 0.5254, 0.8746], ["O", 0.6427, 0.9739, 0.6753], ["In", 0.1211, 0.0728, 0.5173], ["O", 0.6161, 0.1372, 0.0016], ["O", 0.2895, 0.5354, 0.9531], ["O", 0.5257, 0.5013, 0.8823], ["O", 0.5321, 0.4991, 0.6426], ["Ta", 0.9367, 0.1455, 0.835], ["Ta", 0.8705, 0.7604, 0.5847], ["O", 0.2805, 0.7775, 0.6704], ["O", 0.7243, 0.5945, 0.8487], ["O", 0.5171, 0.4179, 0.7927], ["O", 0.2625, 0.2939, 0.9084], ["O", 0.5827, 0.1064, 0.5631], ["Ta", 0.3438, 0.766, 0.8144], ["Ta", 0.6456, 0.4432, 0.8364], ["In", 0.4954, 0.7721, 0.6136], ["In", 0.9742, 0.0561, 0.6263], ["In", 0.2038, 0.6773, 0.9187], ["Ta", 0.993, 0.1125, 0.73], ["O", 0.8984, 0.8424, 0.9675], ["O", 0.3896, 0.8985, 0.9936], ["O", 0.9919, 0.8619, 0.8646], ["In", 0.7433, 0.0659, 0.5287], ["O", 0.8708, 0.1934, 0.7687], ["O", 0.7039, 0.3177, 0.8692], ["O", 0.8044, 0.0762, 0.8645], ["In", 0.4293, 0.3334, 0.6522], ["O", 0.3479, 0.3755, 0.4529], ["O", 0.7911, 0.0894, 0.6025], ["O", 0.6219, 0.5506, 0.7234], ["O", 0.607, 0.9318, 0.4892], ["O", 0.7515, 0.8781, 0.5513], ["In", 0.634, 0.6545, 0.9105], ["Ta", 0.6237, 0.0751, 0.6234], ["Ta", 0.2696, 0.5999, 0.6603], ["O", 0.3448, 0.6536, 0.6037], ["O", 0.6466, 0.8742, 0.7601], ["Ta", 0.6684, 0.5857, 0.6629], ["O", 0.2033, 0.4885, 0.5491], ["O", 0.7479, 0.0358, 0.9467], ["O", 0.849, 0.8593, 0.4519], ["O", 0.6682, 0.6989, 0.4606], ["O", 0.0021, 0.7819, 0.5459], ["O", 0.8725, 0.3757, 0.986], ["Ta", 0.0527, 0.8519, 0.8097], ["O", 0.2363, 0.913, 0.8172], ["O", 0.077, 0.9477, 0.4423], ["O", 0.1705, 0.9834, 0.6543], ["O", 0.7083, 0.1976, 0.4831], ["O", 0.9356, 0.6096, 0.6037], ["O", 0.5781, 0.2168, 0.649], ["O", 0.4722, 0.9593, 0.6153], ["O", 0.7752, 0.4633, 0.6424], ["Ta", 0.9474, 0.4991, 0.6559], ["O", 0.4028, 0.8426, 0.4576], ["Ta", 0.9186, 0.3757, 0.7701], ["O", 0.9213, 0.8708, 0.627], ["In", 0.8043, 0.4396, 0.5445], ["O", 0.2483, 0.6865, 0.4909], ["O", 0.4011, 0.0025, 0.7026], ["Ta", 0.5374, 0.8891, 0.7149], ["O", 0.7054, 0.8153, 0.8797], ["O", 0.3512, 0.2936, 0.7138], ["O", 0.4688, 0.8888, 0.8308], ["O", 0.9205, 0.4196, 0.7117], ["O", 0.728, 0.542, 0.9539], ["In", 0.1755, 0.3291, 0.5897], ["In", 0.657, 0.1624, 0.9056], ["O", 0.5137, 0.72, 0.9543], ["Ta", 0.2551, 0.2361, 0.7569], ["O", 0.9828, 0.5285, 0.4867], ["In", 0.4258, 0.1978, 0.5314], ["O", 0.0531, 0.1241, 0.8787], ["O", 0.496, 0.5217, 0.4925], ["O", 0.2456, 0.3652, 0.8003], ["O", 0.4543, 0.0733, 0.4388], ["O", 0.0246, 0.5092, 0.7868], ["O", 0.019, 0.3829, 0.6222], ["O", 0.2895, 0.0178, 0.5391], ["O", 0.5325, 0.2664, 0.9447], ["O", 0.1077, 0.8399, 0.7397], ["In", 0.0903, 0.6276, 0.5256], ["O", 0.9815, 0.1789, 0.6763], ["Ta", 0.1767, 0.158, 0.9223], ["Ta", 0.3863, 0.0373, 0.8424], ["O", 0.042, 0.228, 0.9565], ["O", 0.0801, 0.2745, 0.753]]}, "definitions": "The barrier for holes is the channel's valence edge less the insulator's, and that for electrons is the insulator's conduction edge less the channel's. By our own rule, the glass's valence edge passes over one filled level for every 20 anions, which in oxides usually puts it 0.2 to 0.7 eV under the highest, and with nitrogen can put it further. Its conduction edge passes over up to as many empty levels that are spread over fewer than ten atoms.", "run_times": ["r²SCAN and HSE06 on the channel's crystal in our DFT code (8 atoms): 26 s on 16 vCPUs (Intel Xeon).", "melt, quench and vibrations of the glass with PET-MAD, 6 runs (108 atoms): 1,815 to 2,124 s each on 4 vCPUs (AMD EPYC).", "r²SCAN relaxation of the glass in our DFT code, 6 runs (108 atoms): 241 to 476 s each on 16 vCPUs (AMD EPYC).", "levels of the glass in our DFT code, once with HSE06 and twice with dielectric-dependent PBE0, 6 runs (108 atoms): 308 to 527 s each on 16 vCPUs (AMD EPYC, Intel Xeon).", "melt and quench of the insulator on the channel with PET-MAD, 10 runs (218 atoms): 458 to 1,276 s each on 16 vCPUs (AMD EPYC, Intel Xeon).", "r²SCAN relaxation of the stack in our DFT code, 10 runs (218 atoms): 118 to 453 s each on 16 vCPUs (AMD EPYC, Intel Xeon)."]}